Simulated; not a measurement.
{"formula": "Mg2TiO4", "space_group": "P4_122", "property": "surface energy and band edges", "of": {"face": "(1 0 0)", "terminations": ["half a plane of O, with 2 Mg at 0.16 Å beneath it as cut", "half a plane of O, with Mg3TiO4 at 1.36 Å, 2 O at 2.73 Å and 2 Ti at 2.83 Å beneath it as cut"]}, "method": {"name": "r²SCAN on a slab, with HSE06 for the band edges that are marked so", "program": "dft", "known_error": "In our tests on ten faces, ionisation energies were on average 0.4 eV off in HSE06 and 0.8 in r²SCAN, and up to 1.1 and 1.7 too low (MgO), and seven faces' affinities 0.3 and 0.4 eV off on average, and up to 0.9 and 1.2; the surface energy is untested."}, "notes": ["The band edges are the crystal's own, and leave out the face's states in the gap, which either side may hold.", "The cut leaves half of one plane on each side, and a face that ends in a whole plane can have very different values.", "The cut breaks 17.9 Mg–O (1.98 to 2.10 Å) and 2.0 Ti–O (1.89 Å) bonds per nm², for the two new faces together.", "The slab's two sides differ, so its energy and stress are their means, and any pair of numbers is in the order of the terminations.", "The slab is bare and stoichiometric. A learned potential (PET-OMat) chose its cut and starting positions, from which r²SCAN relaxed it, with its middle held. A reconstruction may have been missed.", "The remaining notes are on the crystal's structure and ground state.", "In a wide-gap oxide of Ti, V, Nb, Ta, Mo or W, the gap in r²SCAN is typically 0 to 15% below the measured edge of absorption, by our tests."], "caution": "Some of these results are doubtful; see the notes after them.", "values": {"mean_surface_energy_J_per_m2": 1.67, "ionisation_energy_eV": [5.95, 7.26], "electron_affinity_eV": [1.99, 3.29], "ionisation_energy_hse06_eV": [6.69, 8.01], "electron_affinity_hse06_eV": [1.45, 2.78], "filled_surface_states_above_valence_top_eV": 0.47, "mean_tensile_surface_stress_averaged_over_directions_N_per_m": 0.4, "outer_atoms_move_out_from_slab_middle_A": [{"O": -0.38}, {"O": -0.11}]}, "structure": {"cell": {"a": 5.978, "c": 8.395}, "sites": [["Mg", "4a", 0, 0.2484, 0], ["Mg", "4c", 0.2521, 0.2521, 0.375], ["Ti", "4b", 0.5, 0.2365, 0], ["O", "8d", 0.0265, 0.2627, 0.7523], ["O", "8d", 0.2607, 0.4831, 0.9834]], "relaxed_in": "r²SCAN", "starting_structure": "a calculated one from the Materials Cloud three-dimensional crystals database, as copied in the data set Massive Atomic Diversity", "slab": {"atoms": 84, "thickness_A": 17.9, "surface_cell": {"a": 5.98, "b": 8.39, "gamma": 90.0}}}, "ground_state": {"method": "r²SCAN", "program": "dft", "energy_above_hull_meV_per_atom": 5, "magnetic_order": "none"}, "notes_on_the_results": {"notes": ["Relaxing forms new Mg–O bonds of 2.07 Å in place of severed ones.", "It moves O atoms by up to 1.4 Å, so the values are of a face that has rearranged, and may no longer end as it was cut.", "Another cut of this face gives 1.81 J/m², as the mean of its two sides."]}, "run_times": {"this_property": ["The learned potential PET-OMat, first guess at the structure, which DFT may not use (28 atoms): 8 s on 4 vCPUs (Intel Xeon).", "The learned potential PET-OMat, screening and relaxations of candidate slabs, 4 runs: from 2.4 min (at most 128 atoms, 1 face) to 13 min (at most 128 atoms, 9 faces) on 16 vCPUs (AMD EPYC), summing to 23 min.", "r²SCAN single point, 19 runs: from 21 s (56 atoms, 6 k-points, cell with vacuum) to 14 min (168 atoms, 8 k-points, cell with vacuum) on 16 vCPUs, summing to 49 min.", "r²SCAN single point, 3 runs: from 10 s (28 atoms, 54 k-points) to 24 s (56 atoms, 3×3×3 k-mesh) on 4 vCPUs (AMD EPYC), summing to 48 s.", "r²SCAN relaxation in a fixed cell, 10 runs (cell with vacuum): from 81 s (56 atoms, 6 k-points, 4 steps) to 42 min (168 atoms, 6 k-points, 8 steps) on 16 vCPUs (AMD EPYC), summing to 94 min.", "r²SCAN single point with band energies, 5 runs (cell with vacuum): from 5.6 min (84 atoms, 12 k-points, bands at 29 k-points) to 49 min (168 atoms, 9 k-points, bands at 16 k-points) on 16 vCPUs (AMD EPYC), summing to 1.8 h.", "r²SCAN single point with band energies (28 atoms, 32 k-points, bands at 1 k-point): 9 s on 4 vCPUs (AMD EPYC).", "HSE06 single point, 4 runs: from 30 s (28 atoms, 32 k-points) to 47 min (84 atoms, 4 k-points, cell with vacuum) on 16 vCPUs (AMD EPYC), summing to 72 min.", "HSE06 single point, 2 runs (112 atoms, cell with vacuum): 22 min (4 k-points) and 48 min (6 k-points) on 32 vCPUs (AMD EPYC).", "Together these used 130 vCPU-hours.", "These runs were for 5 cuts of its faces together."]}}